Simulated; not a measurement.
{"formula": "ZrCrB4", "space_group": "Cmmm", "property": "electric field gradients and quadrupole couplings", "method": {"name": "r²SCAN", "program": "dft", "known_error": "In our tests on 74 crystals, none a known magnet or with a U, 83 quadrupole couplings lay typically 10% from the measured ones, but small ones can be far off, and in four salts with nearly degenerate d orbitals Fe's Mössbauer splittings were mostly 1.6 to 3 times too large."}, "notes": ["The gradients are for atoms at rest. Vzz is the tensor's principal value of largest size. A coupling is the size of eQVzz/h, for the isotope's tabulated quadrupole moment Q (Stone, IAEA, INDC(NDS)-0833, 2021). A site's number counts its element's sites in the structure's order.", "The gradients are those of the magnetic state, whose order, uneven filling of the orbitals or slight distortion can give a site a gradient or an asymmetry that the structure's symmetry forbids. Where it makes a site's atoms differ, the largest is given. An NQR line leaves out the hyperfine field of that order, which would split it.", "The remaining notes are on the crystal's structure and ground state.", "r²SCAN can give a metal moments that are too large, or that the real one lacks, and can choose the wrong order."], "caution": "Some of these results are doubtful; see the notes after them.", "values": {"sites": {"Zr": {"Vzz_1e21_V_per_m2": -2.37, "asymmetry": 0.38, "isotope": "91Zr", "quadrupole_coupling_size_MHz": 10.1, "highest_NQR_line_MHz": 2.94}, "Cr": {"Vzz_1e21_V_per_m2": 1.82, "asymmetry": 0.64, "isotope": "53Cr", "quadrupole_coupling_size_MHz": 6.61, "highest_NQR_line_MHz": 3.52}, "B1": {"Vzz_1e21_V_per_m2": -0.6, "asymmetry": 0.76, "Vzz_axis": "along a (towards a neighbouring B)", "isotope": "11B", "quadrupole_coupling_size_MHz": 0.587, "highest_NQR_line_MHz": 0.32}, "B2": {"Vzz_1e21_V_per_m2": 0.38, "asymmetry": 0.9, "Vzz_axis": "along c", "isotope": "11B", "quadrupole_coupling_size_MHz": 0.373, "highest_NQR_line_MHz": 0.21}, "B3": {"Vzz_1e21_V_per_m2": -0.8, "asymmetry": 0.04, "Vzz_axis": "at 16° to its shortest bond (to B)", "isotope": "11B", "quadrupole_coupling_size_MHz": 0.78, "highest_NQR_line_MHz": 0.39}}}, "structure": {"cell": {"a": 7.168, "b": 9.182, "c": 3.299}, "sites": [["Zr", "4i", 0, 0.1985, 0], ["Cr", "4g", 0.3286, 0, 0], ["B", "4h", 0.1211, 0, 0.5], ["B", "4j", 0, 0.4064, 0.5], ["B", "8q", 0.2245, 0.3413, 0.5]], "relaxed_in": "r²SCAN", "starting_structure": "a calculated one, made by putting other elements into a structure from the Materials Project or the Crystallography Open Database and relaxing it with the learned potential PET-OMat"}, "ground_state": {"method": "r²SCAN", "program": "dft", "energy_above_hull_meV_per_atom": 0, "magnetic_order": "antiferromagnetic"}, "notes_on_the_results": {"notes": ["By Löwdin's projections, B1's p orbital along the axis of Vzz holds 0.88 electrons, and the two across it 0.87 each on average; B2's p orbital along the axis of Vzz holds 0.92 electrons, and the two across it 0.87 each on average; B3's p orbital along the axis of Vzz holds 0.90 electrons, and the two across it 0.86 each on average. These counts move charge from anions to cations, so they compare only between sites with like neighbours, and to about 0.03 electron. In our tests an imbalance of under 0.2 electron followed the gradient poorly.", "At Zr and Cr, a coarser mesh of k-points may change the gradient by up to a quarter, or by 0.04 × 10²¹ V/m² where it is small.", "Where the asymmetry is near 1, Vzz's sign and axis say little."]}, "run_times": {"this_property": ["r²SCAN single point with electric field gradients, 2 runs (24 atoms, spin-polarised): 30 s (400 k-points) and 44 s (840 k-points) on 16 vCPUs (AMD EPYC).", "r²SCAN single point (24 atoms, 400 k-points, spin-polarised): 52 s on 16 vCPUs (AMD EPYC).", "Together these used 34 vCPU-minutes."]}}